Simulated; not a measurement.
{"formula": "MgRhB", "space_group": "P6_222", "property": "electron–phonon coupling and superconductivity", "method": {"name": "Harmonic phonons and their coupling to the electrons by linear response in r²SCAN, without spin–orbit coupling, and then the isotropic Eliashberg equations, with an assumed μ* of 0.13, the conventional value (arXiv:cond-mat/9604124), which we take at the phonons' root mean square energy", "program": "dft", "known_error": "In our tests on 39 superconductors it gave 0.3 to 5.5 times the measured transition temperature, and typically 1.3 times, on 20 its λ was typically 1.5 times the value inferred from experiment, and a few metals that hardly superconduct, or don't, got transitions of up to 12 K."}, "notes": ["The mesh of phonons stands for a supercell 16 Å wide. The electrons' smearing of 0.4 eV, with which the phonons were calculated, can hide a weak charge-density wave. For the sums over the Fermi surface, the phonons and their coupling were interpolated onto a much denser mesh.", "Our own script gets the gap at 0 K, which is Δ and not 2Δ, from the isotropic transition by Mitrović's fit, the coherence length from that gap, and the penetration depth from λ and the plasma energy, as means over directions for a crystal without defects."], "caution": "Some of these results are doubtful; see the notes after them.", "values": {"electron_phonon_coupling_lambda": 0.58, "lambda_by_the_element_that_moves": {"Mg": 0.12, "Rh": 0.36, "B": 0.1}, "three_lowest_branches_share_of_lambda_percent": 22, "most_strongly_coupled_share_of_the_zone_that_gives_half_of_lambda_percent": 39, "superconducting_temperature_K": 2.7, "superconducting_temperature_at_other_mu_star_K": {"0.10": 4.1, "0.16": 1.7}, "superconducting_temperature_anisotropic_K": 2.7, "superconducting_temperature_by_mcmillans_formula_K": 3.2, "superconducting_temperature_by_allen_and_dynes_formula_K": 3.3, "superconducting_gap_meV": 0.42, "gap_spread_percent": 41, "london_penetration_depth_nm": 120, "coherence_length_nm": 95, "sommerfeld_coefficient_with_phonon_enhancement_mJ_per_K2_per_mol_of_formula_units": 2.5, "states_of_both_spins_at_fermi_level_per_eV_per_atom": 0.23, "plasma_energy_eV": 2.1, "root_mean_square_fermi_speed_1e6_m_per_s": 0.3, "coupling_weighted_logarithmic_mean_phonon_energy_meV": 20, "coupling_weighted_root_mean_square_phonon_energy_meV": 31, "lambda_times_mean_square_phonon_energy_meV2": 540, "phonon_energy_below_which_half_of_lambda_lies_meV": 17, "highest_phonon_energy_meV": 88}, "structure": {"cell": {"a": 5.234, "c": 9.416}, "sites": [["Mg", "3a", 0, 0, 0], ["Mg", "3d", 0.5, 0, 0.5], ["Rh", "6f", 0.5, 0, 0.2141], ["B", "6i", 0.4006, 0.8012, 0]], "relaxed_in": "r²SCAN", "starting_structure": "a calculated one from the Open Quantum Materials Database"}, "ground_state": {"method": "r²SCAN", "program": "dft", "energy_above_hull_meV_per_atom": 0, "magnetic_order": "none"}, "notes_on_the_results": {"notes": ["The density of states is averaged over much less than 0.1 eV, and a mean over that range differs from it.", "The anisotropic transition temperature is from equations that let the gap vary over the Fermi surface, and follow the density of states away from the Fermi level. At a quarter of that temperature, the middle 90% of the states at the Fermi level have gaps of 0.29 to 0.46 meV, a spread of 41% of their mean.", "With an eighth of the points on the mesh for the Fermi surface, λ comes out 5% lower, and the transition 0.5 K lower. The full mesh's density of states is within 3% of the converged one. The phonons' own mesh wasn't refined. At q = (0.5, 0, 0) and q = (0.5, 0, 0.5) in the reciprocal axes of the cell that is given, where a distortion would double the primitive cell, the phonons are merely interpolated, so an instability there could be missed."]}, "run_times": {"this_property": ["r²SCAN single point (18 atoms, 75 k-points): 17 s on 4 vCPUs (Intel Xeon).", "r²SCAN single point (18 atoms, 600 k-points): 15 s on 16 vCPUs (Intel Xeon).", "r²SCAN relaxation (18 atoms, 196 k-points, 2 steps): 13 s on 16 vCPUs (Intel Xeon).", "r²SCAN DFPT electron–phonon coupling with its ground state, Boltzmann resistivity and Eliashberg equations (18 atoms, 144 k-points, 18-point q-mesh, 3,888-point fine k- and q-mesh): 28 min on 60 vCPUs (Intel Xeon).", "Together these used 28 vCPU-hours."]}}